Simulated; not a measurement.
{"formula": "Sc3Ir4Zn", "space_group": "R-3m", "property": "orbital make-up of the electronic states", "method": {"name": "r²SCAN, with Löwdin's projections of the states", "program": "our DFT code", "known_error": "In our tests on 61 crystals, our DFT code and VASP agreed within 0.05 eV on a centre and 1 point on a share nine times in ten, but another choice of orbitals often changes a share by 10 to 60% of itself, and typically moves a centre by 0.1 eV, or by 0.3 for an early metal's d and 0.7 for a metal's p."}, "notes": ["Our DFT code projects the states on free atoms' orbitals, made orthogonal by Löwdin's method, and our own script averages over energy, so counts and shares are approximate.", "A shell's centre is the mean energy of the middle 80% of its filled states, over all its element's atoms, and its marks are the means around their 10% and 90% points. Its count includes its share of the bonds, so a formally empty shell has one too.", "In our tests against measurement (in arXiv:1505.05245 and arXiv:2007.11150), r²SCAN put the d states of Zn and Cd 1.6 to 3.2 eV too high.", "Energies are from the Fermi level, and states are counted down to −12 eV, or −17 for Sc 3d and Zn 3d. A shell may have gaps between its marks, so its centre is a mean and needn't be a level. Weight in a distant band can pull a mark far out, and the centre too.", "Densities of states are of both spins, and are converged to about 5%, except beside narrow peaks and in dips. Those at the Fermi level are averaged over about 0.1 eV, so beside a steep edge they take in its tail.", "The rest of the states lies in shells that aren't named, such as most elements' outer s, or in no orbital, as between the atoms. Most metals' empty p shells aren't projected on, so their neighbours' counts and shares take in part of that weight.", "The d shell of Sc is wide enough to take in part of the neighbours' states, so its weight in the filled states and at the Fermi level can be too high.", "These states are calculated without spin–orbit coupling, which would split Ir 5d."], "caution": "The crystal's structure or ground state is in some doubt; see the notes after the results.", "structure": {"cell": {"a": 4.472, "c": 21.842}, "sites": [["Sc", "3a", 0, 0, 0], ["Sc", "6c", 0, 0, 0.246], ["Ir", "6c", 0, 0, 0.1248], ["Ir", "6c", 0, 0, 0.3756], ["Zn", "3b", 0, 0, 0.5]], "relaxed_in": "r²SCAN", "starting_structure": "a guess, made by putting other elements into another crystal's structure, and relaxing or resizing it with learned potentials"}, "values": {"filled_shells": {"Sc 3d": {"electrons_per_atom": 1.9, "centre_eV": -2.8, "lower_mark_eV": -4.8, "upper_mark_eV": -0.8}, "Ir 5d": {"electrons_per_atom": 8.2, "centre_eV": -2.68, "lower_mark_eV": -4.4, "upper_mark_eV": -1.2}, "Zn 3d": {"electrons_per_atom": 10.0, "centre_eV": -6.92, "lower_mark_eV": -7.0, "upper_mark_eV": -6.2}}, "states_at_the_fermi_level_per_eV_per_atom": 0.36, "mean_states_per_eV_per_atom_in_ranges_from_the_fermi_level": {"−1.5 to 0 eV": 0.62, "−0.3 to 0 eV": 0.37, "0 to 0.3 eV": 0.32, "0 to 1.5 eV": 0.36}, "shares_at_the_fermi_level_percent": {"Ir 5d": 33, "Sc 3d": 32, "the rest": 35}, "states_at_the_fermi_level_per_eV_per_atom_of_its_element": {"Sc 3d": 0.31, "Ir 5d": 0.24, "Zn 3d": 0.014}}, "ground_state": {"method": "r²SCAN", "program": "our DFT code", "energy_above_hull_meV_per_atom": 14, "magnetic_order": "none"}, "notes_on_the_results": {"notes": ["Within 1.5 eV of the Fermi level the density of states, per eV and atom and averaged over about 0.1 eV, is highest (1.45) at the lower end of that range. Within 1.5 eV of the Fermi level it is lowest (0.047) at +0.60 eV.", "The remaining notes are on the crystal's structure and ground state.", "Another structure of this formula, one from Alexandria in space group P4/mmm, lies 11 meV per atom below the crystal."]}, "run_times": {"this_property": ["Our DFT code, r²SCAN single point with density of states (8 atoms, 9×9×9 k-mesh, 17×17×17 k-mesh for the density of states): 23 s on 16 vCPUs (AMD EPYC)."]}}